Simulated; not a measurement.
{"subject": "Segregation of C as an interstitial to the coincidence interface of tetragonal MoSi2(110) with TiN(001)", "series": ["Guests as interstitials at the coincidence interface of tetragonal MoSi2(110) with TiN(001), in which the guest changes", "C as an interstitial at the interfaces of MoSi2 (C11b), in which the other material or the faces that meet changes"], "method": "Plane-wave PAW r²SCAN, at a cutoff of 510 eV, with no spin–orbit coupling, zero-point energy or entropy. The periodic cell has 204 sites and one guest for every 1.06 nm² of the interface, 9.0 Å from its images. Its size is fixed, and its second interface, whose atoms are held, is 13.7 Å away across the MoSi2. The learned potential PET-MAD proposed forms at the interface from 66 starts. r²SCAN relaxed 6 of those forms, mostly the likeliest to be lowest. The perfect crystal, in a cell of 81 sites, was searched likewise. Throughout, the perfect crystal included, the guest is an added atom. It may prefer another sort of site, which isn't compared here. A guest beside a vacancy wasn't tried, and a large one may lie lower there. Nor was it tried on the sites of the TiN or inside that, where it may lie lower. Relaxations ran to 0.015 eV/Å, looser than the program's default, on 4 k-points with a Gaussian smearing of 0.25 eV. Each energy is a single point on 22 k-points, at a smearing of 0.15 eV, with a search for lower electronic states, extrapolated to no smearing. In those the program solves a few k-points and interpolates to the rest, which isn't its default, and the search's trials take a coarser mesh. The other cells' meshes are about as dense. The other methods are such single points on r²SCAN's lowest structures, scaled to their own volume of MoSi2: PBEsol (480 eV, lengths × 0.9978) and RPBE (480 eV, lengths × 1.0101). Neighbours are an element's atoms up to 1.25 times as far as its nearest. A segregation energy is a form's energy less that of the guest's lowest form in the perfect crystal, so a negative one means that the interface binds it. The perfect crystal's two low forms were also relaxed in r²SCAN in a cell of 432 sites, where that method puts the other one lower. That changes its lowest energy by -0.12 eV in r²SCAN, -0.04 eV in PBEsol and -0.03 eV in RPBE, and the segregation energies count from there. Whether the guest would dissolve or precipitate isn't tested.", "known_errors": "In our tests on 6 cases at interfaces, twice the area moved the lowest segregation energy by 0.04 eV on average (8% of the mean size, and at most 0.11 eV), and the change in the work of separation by 0.07 eV on average (8% of the mean size, and at most 0.18 eV). Harder searches on other potentials found a form over 0.05 eV lower, in the bulk or at the interface, in none of 20 random cases, and on the faces in 4 of 20. None of those tests had a compound wire or SiO2. An added guest in a conducting compound has many forms. In MoSi2 and WSi2 a defect's energy can converge slowly with the cell's size. So a weak binding's sign may differ at a lower coverage. ", "lab_check": "Too few measurements could be compared to pass or fail our segregation energies at interfaces. Against the only one, a loosely measured enthalpy at Al's interface with Al₂O₃, r²SCAN bound the guest too weakly, by 57% of the measured size.", "clean_interface": {"method": "r²SCAN", "surface_cells_of_wire_and_partner": [6, 12], "angle_between_their_shortest_lattice_vectors_deg": 1.7, "wire_strain_percent": 0, "partner_principal_strains_percent": [2.7, -3.8], "wire_thickness_A": 13.7, "partner_thickness_A": 9.2, "wire_atoms_in_a_full_layer": 18, "wire_atoms_added_at_the_interface": 0, "wires_outer_layers": [{"atoms": 18, "spacing_from_the_partners_first_layer_A": 2.57}], "pairs_across_the_interface": {"Mo-N": {"shortest_A": 2.45, "within_2.7_A": {"pairs_per_nm2": 3.8, "mean_A": 2.54}}, "Mo-Ti": {"shortest_A": 2.78, "within_3.77_A": {"pairs_per_nm2": 16.9, "mean_A": 3.21}}, "Si-N": {"shortest_A": 2.71}, "Si-Ti": {"shortest_A": 2.65, "within_3.25_A": {"pairs_per_nm2": 18.8, "mean_A": 2.9}}}, "work_of_separation_J_m2": 1.18, "work_of_parting_one_layer_within_the_wire_J_m2": 3.23, "found_by": "learned potentials' searches over translations and the number of the wire's formula units, with the lowest forms relaxed in r²SCAN. The orientation and termination were chosen, and the interface was kept sharp."}, "in_the_perfect_crystal": [{"form": "interstitial", "r²SCAN": {"nearest_site_of_the_clean_cell_A": 1.62, "guest_to_neighbours_A": {"Si": [1.84, 1.84, 1.95], "Mo": [2.03, 2.19]}, "guest_Voronoi_volume_A3": 8.4, "largest_move_of_the_host_A": 0.23, "guest_Bader_charge_e": -2.57}}, {"form": "interstitial", "r²SCAN": {"nearest_site_of_the_clean_cell_A": 1.29, "guest_to_neighbours_A": {"Si": [1.7, 1.7], "Mo": [2.23, 2.23, 2.3, 2.3]}, "guest_Voronoi_volume_A3": 8.8, "largest_move_of_the_host_A": 0.42, "guest_Bader_charge_e": -2.6, "above_the_lowest_eV": 0.05}}], "at_the_interface": [{"form": "interstitial, 0.6 Å from the plane", "such_places_per_nm2": 1.88, "r²SCAN": {"nearest_site_of_the_clean_cell_A": 1.38, "guest_to_neighbours_A": {"Si": [1.76, 1.78], "Ti": [2.05], "Mo": [2.36, 2.4]}, "guest_Voronoi_volume_A3": 10.0, "largest_move_of_the_host_A": 0.4, "guest_Bader_charge_e": -2.35, "segregation_energy_eV": -3.55}}, {"form": "interstitial, 0.5 Å from the plane", "such_places_per_nm2": 1.88, "r²SCAN": {"nearest_site_of_the_clean_cell_A": 1.41, "guest_to_neighbours_A": {"Si": [1.81, 1.82], "Ti": [2.06], "Mo": [2.34, 2.43]}, "guest_Voronoi_volume_A3": 9.6, "largest_move_of_the_host_A": 0.58, "guest_Bader_charge_e": -2.3, "segregation_energy_eV": -3.5}}, {"form": "interstitial, 0.5 Å from the plane", "such_places_per_nm2": 1.88, "r²SCAN": {"nearest_site_of_the_clean_cell_A": 1.27, "guest_to_neighbours_A": {"Si": [1.79, 1.83], "Ti": [2.23, 2.27], "Mo": [2.32, 2.47], "N": [2.39, 2.74]}, "guest_Voronoi_volume_A3": 9.3, "largest_move_of_the_host_A": 0.52, "guest_Bader_charge_e": -2.33, "segregation_energy_eV": -3.39}}, {"form": "interstitial, 0.3 Å from the plane", "such_places_per_nm2": 0.94, "r²SCAN": {"nearest_site_of_the_clean_cell_A": 1.52, "guest_to_neighbours_A": {"Si": [1.83, 1.84], "Ti": [2.14, 2.21], "Mo": [2.4, 2.45], "N": [2.46, 2.5]}, "guest_Voronoi_volume_A3": 9.1, "largest_move_of_the_host_A": 0.33, "guest_Bader_charge_e": -2.27, "segregation_energy_eV": -3.21}}, {"form": "interstitial, on the plane", "such_places_per_nm2": 1.88, "r²SCAN": {"nearest_site_of_the_clean_cell_A": 1.51, "guest_to_neighbours_A": {"N": [1.4], "Si": [1.93, 2.16]}, "guest_Voronoi_volume_A3": 8.8, "largest_move_of_the_host_A": 0.45, "guest_Bader_charge_e": -1.08, "segregation_energy_eV": -3.05}}, {"form": "interstitial, 0.2 Å from the plane, towards the TiN", "such_places_per_nm2": 1.88, "r²SCAN": {"nearest_site_of_the_clean_cell_A": 1.38, "guest_to_neighbours_A": {"N": [1.41], "Si": [1.89]}, "guest_Voronoi_volume_A3": 8.4, "largest_move_of_the_host_A": 0.4, "guest_Bader_charge_e": -1.07, "segregation_energy_eV": -3.04}}], "lowest_form": {"segregation_energy_eV": {"r²SCAN": -3.55, "PBEsol": -3.16, "RPBE": -3.17}, "agreement": "The methods agree on the sign. In r²SCAN, PBEsol and RPBE the interface binds the guest. They span 0.39 eV, or 11% of the largest."}, "cohesion": {"method": "The cell is parted between its two materials by 13 Å of vacuum, with a dipole correction, and relaxed. The change in the work of separation is the guest's energy on the faces less that in its lowest form at the interface (Rice and Wang's measure), so a positive one strengthens it and a negative one embrittles it. This is ideal brittle parting, with no plasticity, and it matters only as far as the guest gathers there. r²SCAN relaxed 5 of the potential's forms on the faces. The two materials stay joined at the cell's second interface.", "lab_check": "This sort missed its lab check, of the sign of a guest's effect on adhesion. With the guest in the lowest form that counted on either face, r²SCAN (in some cases r²SCAN+rVV10) had the right sign in 12 of 13 cases where it lowers a measured adhesion, and in 6 of 11 where it raises one (3 of 11 before we found values on oxides' faces unsound, and stopped counting them). With the guest kept on the wire's face those were 9 of 13 and 9 of 11. Most of the measurements are loose, and a bare face can be far more reactive than a real one.", "with_the_guest_on_the_face_of_the_wire": {"form": "added, 0.9 Å beyond the outermost plane of the face of MoSi2", "r²SCAN": {"guest_to_neighbours_A": {"Si": [1.78, 1.78], "Mo": [2.36, 2.36]}, "largest_move_of_the_host_A": 0.28, "guest_Bader_charge_e": -2.28, "change_in_work_function_eV": 0.32, "segregation_energy_eV": -4.21}, "change_in_work_of_separation_eV_per_guest": {"r²SCAN": -0.66, "PBEsol": -0.65, "RPBE": -0.7}, "at_this_coverage": {"r²SCAN": {"J_m2": -0.1, "percent_of_the_clean_work": -8.4}}, "agreement": "The methods agree on the sign. In r²SCAN, PBEsol and RPBE it lowers the work of separation of the interface. They span 0.05 eV, or 7% of the largest."}, "with_the_guest_on_the_face_of_the_other_material": {"form": "added, 1.0 Å beyond the outermost plane of the face of TiN", "r²SCAN": {"guest_to_neighbours_A": {"N": [1.32]}, "largest_move_of_the_host_A": 0.23, "guest_Bader_charge_e": -0.22, "change_in_work_function_eV": 0.54, "segregation_energy_eV": -2.11}, "change_in_work_of_separation_eV_per_guest": {"r²SCAN": 1.44, "PBEsol": 1.4, "RPBE": 1.35}, "at_this_coverage": {"r²SCAN": {"J_m2": 0.22, "percent_of_the_clean_work": 18.4}}, "agreement": "The methods agree on the sign. In r²SCAN, PBEsol and RPBE it raises the work of this parting, which isn't the easiest. They span 0.09 eV, or 6% of the largest."}}, "structure": {"about": "The lowest form at the interface, relaxed in r²SCAN, in Å, from the guest outwards. The interface is normal to z.", "cell": [[9.035, 0.0, 0.0], [-2.291, 11.755, 0.0], [0.0, 0.0, 22.87]], "atoms": "C 0.00 0.00 0.00; Si 0.08 -1.55 -0.84; Si -0.08 1.57 -0.83; Ti 0.46 -0.27 1.98; Mo 2.21 0.03 -0.82; Mo -2.24 0.08 -0.85; N -0.99 1.22 2.11; N -1.13 -1.78 2.06; N 2.01 1.12 2.01; N 1.84 -1.77 2.00; Si 1.14 -0.60 -2.98; Ti -2.60 -0.40 1.97; Si -1.15 0.70 -2.99; Ti 0.66 2.67 1.98; Si -2.30 -2.51 -0.68; Si 2.31 -2.57 -0.63; Si 2.22 2.65 -0.64; Si -2.30 2.62 -0.81; Mo -1.16 -1.92 -2.99; Ti 0.29 -3.17 1.96; Mo 1.11 2.05 -2.96; Ti -2.51 2.50 1.84; Ti 3.44 -0.31 2.02; Mo -0.04 -3.92 -0.82; Mo -0.08 4.01 -0.65; N 0.43 -0.31 4.10; Ti -1.00 1.17 4.08; Si 1.12 -3.24 -2.95; Si 3.36 0.70 -2.95; Si -3.41 -0.60 -2.95; N -0.72 4.13 1.79; Ti -1.17 -1.80 4.07; N -4.02 1.13 1.97; Si -1.15 3.35 -2.97; Ti -2.72 -3.29 1.91; Si 4.49 -1.25 -0.66; Ti 2.03 1.17 4.11; Si -4.52 1.29 -0.73; Ti 3.58 2.59 1.88; N -2.57 -0.31 4.05; Ti 1.84 -1.80 4.10; N 0.62 2.63 4.07; Mo 3.38 -1.92 -2.95; N -4.14 -1.77 2.02; Mo -3.43 2.04 -2.98; Ti 3.27 -3.23 2.02; N 2.20 4.11 2.03; N 0.26 -3.28 4.03; N -1.33 -4.75 1.98; N 3.45 -0.32 4.04; Si -0.04 -1.24 -5.21; N 1.74 -4.70 1.99; N -2.40 2.64 4.05; Si -0.01 1.39 -5.22; Si -3.43 -3.23 -2.89; Si -1.15 -4.51 -2.98; Si 3.37 3.31 -2.92; Si 1.08 4.63 -2.92; Si 2.18 -5.12 -0.72; Mo 2.23 0.08 -5.21; Si 2.27 5.17 -0.66; Mo -2.29 0.08 -5.21; Si -2.27 -5.20 -0.74; Ti -3.97 1.16 4.06; Ti -0.80 4.10 4.04; Si -2.32 5.30 -0.81; N -2.75 -3.28 4.02; N -3.88 4.04 1.80; Ti 0.91 5.62 1.55; Mo -4.50 3.92 -0.63; Mo 4.50 -3.93 -0.62; N 3.62 2.63 4.02; Ti -4.15 -1.79 4.09; N 3.28 -3.27 4.04; Ti 2.22 4.12 4.03; Si 2.25 -2.54 -5.20; Ti 0.38 -0.36 6.20; Si -2.28 -2.54 -5.21; Si 2.22 2.68 -5.22; Si -2.30 2.68 -5.22; Ti -2.06 5.67 1.84; Si 3.40 -4.52 -2.92; Ti -1.32 -4.76 4.03; N -0.99 1.15 6.25; Ti 1.67 -4.77 4.04; Si -3.45 4.61 -2.96; Mo -0.02 -3.86 -5.21; Mo -0.03 3.99 -5.21; N -1.16 -1.81 6.22; N 2.02 1.14 6.21; Mo 1.13 -5.84 -2.96; Ti -2.57 -0.36 6.18; N 1.85 -1.81 6.20; Ti 0.63 2.63 6.19; N 4.70 -4.64 1.85; Ti -3.81 4.10 3.99; N 0.81 5.56 4.04; Si 4.48 -1.24 -5.20; Ti 0.24 -3.27 6.18; Ti 3.44 -0.33 6.15; Si -4.54 1.38 -5.23; Ti -2.41 2.63 6.24; N -2.21 5.54 4.02; N -4.00 1.14 6.21; N -0.80 4.07 6.25; Ti -2.70 -3.27 6.19; Si 1.12 -0.55 -7.46; Si -1.16 0.74 -7.47; Ti 3.63 2.64 6.18; Si 2.24 -5.16 -5.21; Ti 3.27 -3.29 6.13; Si -2.29 -5.17 -5.22; N 2.22 4.08 6.21; Si 2.23 5.30 -5.21; Mo -1.16 -1.87 -7.44; Si -2.29 5.30 -5.22; Ti 4.70 -4.75 4.07; Mo 1.10 2.06 -7.47; Ti -5.29 5.54 1.74; Mo 4.50 -3.86 -5.20; N -1.34 -4.77 6.22; Mo -4.56 4.00 -5.21; N 1.69 -4.76 6.20; N 4.87 -1.82 6.19; Si 1.10 -3.18 -7.46; Si -3.41 -0.56 -7.46; Si 3.35 0.74 -7.48; N 0.40 -0.36 8.22; Si -1.15 3.37 -7.47; Ti 0.79 5.49 6.20; N -3.81 4.08 6.23; Mo 3.36 -1.87 -7.45; Mo -3.43 2.06 -7.46; Ti -1.03 1.16 8.34; Ti 2.06 1.09 8.26; N -2.58 -0.36 8.19; Ti -2.20 5.53 6.20; N -5.22 5.55 4.01; Mo 5.63 -5.85 -2.92; Ti 1.87 -1.81 8.26; Si -1.14 -4.48 -7.47; Si -3.43 -3.19 -7.46; Ti -1.16 -1.82 8.54; N 0.64 2.54 8.42; N 0.26 -3.29 8.19; Si 3.36 3.36 -7.47; Si 1.08 4.66 -7.47; N 3.45 -0.37 8.21; N 4.70 -4.75 6.18; N -2.48 2.55 8.41; N -2.72 -3.29 8.22; N 3.57 2.56 8.19; Ti -4.06 1.04 8.31; Si 3.38 -4.48 -7.47; N 3.26 -3.28 8.21; Si -3.45 4.65 -7.47; Ti -0.65 4.16 8.47; Mo 1.12 -5.80 -7.46; Ti 1.74 -4.69 8.31; Ti -1.29 -4.81 8.34; Si -0.01 -1.20 -9.67; Ti 4.85 -1.84 8.26; Ti -5.22 5.51 6.21; Ti 2.21 4.05 8.66; Si -0.01 1.43 -9.76; N 0.85 5.55 8.19; Mo -2.29 0.14 -9.67; Mo 2.23 0.14 -9.71; Ti -3.96 3.95 8.47; Si -2.30 -2.50 -9.67; Si 2.24 -2.50 -9.71; N -2.13 5.55 8.41; Si -2.31 2.70 -9.71; Si 2.20 2.72 -9.77; Mo -0.02 -3.84 -9.68; Mo -0.03 4.04 -9.74; Ti 4.65 -4.74 8.26; Si 4.48 -1.20 -9.71; Si -4.53 1.41 -9.76; Si 1.12 -0.53 10.89; Mo 5.63 -5.80 -7.47; Si -1.14 0.67 10.95; Mo 1.05 2.14 10.81; Si 2.22 -5.10 -9.76; Si -2.31 -5.12 -9.76; Si -2.30 5.36 -9.71; Mo -1.16 -1.82 11.15; Si 2.23 5.34 -9.77; Mo 4.49 -3.84 -9.71; Si 3.34 0.75 10.84; N -5.25 5.57 8.42; Si 1.08 -3.10 10.90; Si -3.40 -0.55 10.90; Mo -4.57 4.02 -9.74; Mo -3.35 2.09 10.89; Si -1.18 3.43 11.02; Mo 3.36 -1.82 11.05; Si -1.18 -4.31 10.95; Si -3.44 -3.12 10.89; Si 3.43 3.31 10.88; Si 1.00 4.80 10.88; Si 3.37 -4.40 10.84; Mo 1.03 -5.74 10.89; Si -3.43 4.68 11.02; Mo -3.37 -5.79 10.81"}, "run_times": ["relaxations with the learned potential PET-MAD, which propose the guest's sites, 3 runs (81 to 204 atoms): 134 to 441 s each on 16 vCPUs (AMD EPYC, Intel Xeon).", "r²SCAN relaxation, 16 runs (81 to 205 atoms): 51 to 1,483 s each on 8 vCPUs (AMD EPYC, Intel Xeon).", "r²SCAN single point, with a search for lower electronic states, in the DFT code, 5 runs (81 to 82 atoms): 231 to 462 s each on 8 vCPUs (AMD EPYC).", "PBEsol stresses of the perfect crystal, for its lattice, in the DFT code (3 atoms): 20 s on 16 vCPUs (AMD EPYC).", "PBEsol single point, with a search for lower electronic states, in the DFT code, 4 runs (81 to 82 atoms): 141 to 208 s each on 8 vCPUs (AMD EPYC, Intel Xeon).", "RPBE stresses of the perfect crystal, for its lattice, in the DFT code (3 atoms): 19 s on 16 vCPUs (AMD EPYC).", "RPBE single point, with a search for lower electronic states, in the DFT code, 4 runs (81 to 82 atoms): 186 to 212 s each on 8 vCPUs (AMD EPYC, Intel Xeon).", "r²SCAN single point, with a search for lower electronic states, in the DFT code (204 atoms): 1,449 s on 16 vCPUs (AMD EPYC).", "r²SCAN single point, with a search for lower electronic states, in the DFT code, 10 runs (204 to 205 atoms): 47 to 87 s each on one H200.", "PBEsol single point, with a search for lower electronic states, in the DFT code, 6 runs (204 to 205 atoms): 26 to 40 s each on one H200.", "RPBE single point, with a search for lower electronic states, in the DFT code, 6 runs (204 to 205 atoms): 25 to 42 s each on one H200.", "r²SCAN relaxation, 7 runs (204 to 205 atoms): 15 to 19 s each on one H200.", "rev-vdW-DF2 stresses of the perfect crystal, for its lattice, in the DFT code (3 atoms): 36 s on 16 vCPUs (Intel Xeon).", "rev-vdW-DF2 single point, with a search for lower electronic states, in the DFT code, 2 runs (81 to 82 atoms): 119 to 213 s each on 8 vCPUs (AMD EPYC, Intel Xeon).", "r²SCAN relaxation, 2 runs (433 atoms): 17 to 21 s each on one H100.", "r²SCAN single point, with a search for lower electronic states, in the DFT code, 3 runs (432 to 433 atoms): 51 to 92 s each on one H100.", "PBEsol single point, with a search for lower electronic states, in the DFT code, 3 runs (432 to 433 atoms): 25 to 34 s each on one H100.", "RPBE single point, with a search for lower electronic states, in the DFT code, 3 runs (432 to 433 atoms): 22 to 35 s each on one H100.", "rev-vdW-DF2 single point, with a search for lower electronic states, in the DFT code, 3 runs (432 to 433 atoms): 28 to 34 s each on one H100."]}